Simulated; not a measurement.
{"formula": "Hg3AsSe4I", "space_group": "P6_3mc", "property": "band gap under pressure", "method": {"name": "r²SCAN+rVV10, from cells of slightly less and more volume with the shape and atoms relaxed, at 0 K", "program": "dft", "known_error": "In our tests of r²SCAN on nine mostly stiff crystals without moments, the gap's dE/d ln V was on average 1.0 eV from the measured one and its dE/dP 7 meV per GPa, though a soft crystal's error per GPa can be many times that."}, "notes": ["The slopes leave out spin–orbit coupling, which can change them.", "The remaining notes are on the crystal's structure and ground state.", "The gap in r²SCAN+rVV10 is typically 20 to 30% too narrow, by our tests.", "With spin–orbit coupling a gap in r²SCAN+rVV10 is usually too narrow, so it needn't be nearer the real one than the gap without."], "caution": "Some of these results are doubtful; see the notes after them.", "values": {"gap_slope_with_pressure_meV_per_GPa": -42.1, "gap_slope_with_log_volume_eV": 0.98, "least_direct_gap_slope_with_log_volume_eV": -0.38, "hydrostatic_bulk_modulus_GPa": 23.4}, "structure": {"cell": {"a": 7.75, "c": 9.986}, "sites": [["Hg", "6c", 0.4965, 0.5035, 0], ["As", "2a", 0, 0, 0.011], ["Se", "2b", "1/3", "2/3", 0.1381], ["Se", "6c", 0.1509, 0.8491, 0.3788], ["I", "2b", "1/3", "2/3", 0.7211]], "relaxed_in": "r²SCAN+rVV10", "starting_structure": "a measured one from the Crystallography Open Database"}, "ground_state": {"method": "r²SCAN+rVV10", "program": "dft", "energy_above_hull_meV_per_atom": 0, "band_gap_eV": 1.56, "band_gap_with_spin_orbit_eV": 1.43, "magnetic_order": "none"}, "notes_on_the_results": {"notes": ["With 2% less and more volume (steps of 0.02 in ln V), and the shape and atoms relaxed, the pressure changes by +0.51 and −0.43 GPa, which is a bulk modulus of 23.4 GPa. Each 1% of volume changes a by 0.09% and c by 0.82%.", "The r²SCAN+rVV10 gap changes by −19 meV when squeezed and by +21 meV when stretched, so dE/d ln V is 0.98 eV and dE/dP is −42.1 meV per GPa.", "The least direct gap changes by +9 meV when squeezed and by −6 meV when stretched, so its dE/d ln V is −0.38 eV and its dE/dP is 16.3 meV per GPa.", "A slope of under 1 eV in the volume is within the method's error, so even its sign is unsure.", "The remaining notes are on the crystal's structure and ground state.", "The ground state's band edges weren't searched for again with spin–orbit coupling, so its gap with that may be too wide."]}, "run_times": {"this_property": ["r²SCAN+rVV10 relaxation in a fixed cell, 5 runs (18 atoms, 100 k-points): from 32 s (3 steps) to 53 s (5 steps) on 16 vCPUs (AMD EPYC), summing to 3.2 min.", "r²SCAN+rVV10 single point with band energies, 3 runs (18 atoms, 3×3×3 k-mesh, bands at 28 k-points): 13 to 18 s each on 16 vCPUs (AMD EPYC), summing to 47 s.", "Together these used 64 vCPU-minutes."]}}